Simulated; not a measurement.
{"property": "binding energies and charge levels of a defect pair", "host": "rutile GeO₂", "formula": "GeO2", "space_group": "P4_2/mnm", "defect": "Ga on a site of Ge next to Sb on a site of Ge", "symbol": "Ga_Ge–Sb_Ge", "method": "The defects' values and the gaps are calculated by DFT, and not measured. The main ones are the hybrid HSE06's, with PBE0's and r²SCAN's beside them where those were obtained. The program is the DFT code, a plane-wave PAW code, at 420 eV, with one mean-value k-point in each supercell. In every functional the cell is held at r²SCAN's lattice, and the host's sites and the distances between them are r²SCAN's. At each charge r²SCAN relaxed many starts in the small cell (sites, bonds made or broken, spins and random moves), and the best of those in the main cell. HSE06 then relaxed the best few at the charges that might be stable, with further starts where a carrier might settle on one atom. PBE0, whose gap is wider, relaxed HSE06's lowest states again. Charged cells have Kumagai and Oba's correction (Phys. Rev. B 89, 195205), by our own code, with the static permittivity. Band edges are the perfect crystal's in the same functional, a hybrid's from a coarse mesh plus r²SCAN's change to a fine one, and they aren't shifted to the measured gap. As a check of the size, r²SCAN's lowest structures were relaxed again in the large cell. There is no spin–orbit coupling, dispersion term or vibrational energy. Each run's spin is collinear and fixed. Open shells with no net spin were tried only on dangling bonds in a covalent crystal, or where some moments had turned over by themselves. Holes on separate anions were mostly tried only with parallel spins, so their net spin is undecided.", "known_error": "Against 60 measured levels of pairs, most of them in Si and none a deep one in an oxide, this method's HSE06 missed by 0.09 eV on average and by at most 0.42, so close levels or spins may be in the wrong order, and 14 of the 60 came out metastable or at or beyond a band's edge. Against 18 measured binding energies HSE06 missed by 0.21 eV on average and by at most 0.74, nearly always binding too strongly. Other functionals' values weren't checked against measurements. Levels in wide-gap oxides and nitrides are probably less sure, since they move with the share of exact exchange. The large cell moved about 95% of r²SCAN's levels and bindings by 0.09 eV or less, though it tends to move a layered host's further. Searching 61 defects again, with three times the random moves, found a lower state in HSE06 for 5 of them, by 0.2 to 0.5 eV, and at 7 of 183 stable charges.", "definitions": "The two parts are nearest neighbours of their kinds of site, and an interstitial lies beside its partner or on an atom beside it. A binding energy is the separate parts' energy less the pair's, so it's positive where they attract. At a fixed charge the parts share it in the cheapest way that their counted states allow, which may leave a hole (h⁺) or an electron (e⁻) to the crystal. At a given Fermi level each has its own stable charge, and electrons come and go at that level. A neutral defect is the lowest of its neutral state and its charged ones with their carriers given to the crystal, at the band's edge or self-trapped. Each charge has the lowest sites, shape and spin that were found for it, so a level may join states on unlike sites. Levels are thermodynamic. Stable charges, structures and unlabelled values are HSE06's. A level at or just beyond an edge is of a localised state, and may lie inside the real gap, above all where HSE06's is too narrow. Another functional's values are for the same charges, from its own valence band, and may lie outside its own gap. They're left out where no such state was obtained in it, or its lowest isn't counted. A state isn't counted if a carrier has over 30% of its weight spread on the far half of the atoms, so shallow, hydrogen-like levels are missing, and such a donor or acceptor shows as charged across the gap. Nor is one in which the host breaks down at an extreme charge, by joining its anions with more holes than the parts bring or by further atoms leaving their sites, though most that have a milder charge's shape do count, as do most pairs with v_O at +2. Such states weren't searched in full. A state's energy is its cell's less the perfect cell's, with its electrons exchanged at the valence band's top and no reservoir for its atoms. Its nearest atoms are in Å from its middle. An atom's moment is the spin in its share of the cell, which can be a neighbour's dangling bond's. A small v is a vacancy.", "notes_with_values_in_HSE06_unless_they_name_another_method": [], "band_gap_eV": {"HSE06": 3.74, "PBE0": 4.47, "r2SCAN": 2.52}, "binding_energies": {"at_fixed_charge": [{"reaction": "Ga_Ge(-1) + Sb_Ge(+1) → Ga_Ge–Sb_Ge(0)", "binding_eV": {"HSE06": 0.43, "PBE0": 0.43, "r2SCAN": 0.43, "r2SCAN_in_the_large_cell": 0.43}}], "by_fermi_level_in_HSE06": [{"fermi_level": "the valence band's top", "reaction": "Ga_Ge(0) + Sb_Ge(+1) + e⁻ → Ga_Ge–Sb_Ge(0)", "binding_eV": {"HSE06": 0.19}}, {"fermi_level": "mid-gap", "reaction": "Ga_Ge(-1) + Sb_Ge(+1) → Ga_Ge–Sb_Ge(0)", "binding_eV": {"HSE06": 0.43}}, {"fermi_level": "the conduction band's bottom", "reaction": "Ga_Ge(-1) + Sb_Ge(+1) → Ga_Ge–Sb_Ge(0)", "binding_eV": {"HSE06": 0.43}}], "between_neutral_defects_in_HSE06": {"binding_eV": {"HSE06": 3.93}, "with_their_carriers_in_the_crystal": ["Sb_Ge(+1)"]}, "further_apart_in_r2SCAN": {"charge": 0, "about": "Some pairings beyond nearest neighbours, on the nearest pair's kinds of site, each relaxed once at its spin, with no search. A negative energy means that it's bound more strongly.", "pairings": [{"sites_apart_Å": 4.41, "energy_above_the_nearest_pair_eV": {"r2SCAN": 0.18}}]}}, "stable_charges_in_HSE06": [0], "charge_transition_levels": [], "parts_alone": {"Ga_Ge": {"stable_charges_in_HSE06": [0, -1], "charge_transition_levels": [{"transition": "(0/-1)", "above_valence_band_eV": {"HSE06": 0.23, "PBE0": 0.62}, "below_conduction_band_in_HSE06_eV": 3.51}]}, "Sb_Ge": {"stable_charges_in_HSE06": [1], "charge_transition_levels": []}}, "states": [{"method": "HSE06", "charge": 2, "stable_for_fermi_levels_eV": null, "net_spin_μB": 2, "structure": "One Sb lies on a 6-fold site of Ge, with 6 O at 1.93 to 1.97 Å. One Ga lies on a 6-fold site of Ge, with 6 O at 1.85 to 2.09 Å. Those two atoms are 2.91 Å apart. Its largest moments, in μB, are 0.83 on O and 0.81 on O.", "energy_eV": {"HSE06": -1679.028}, "of_which_Kumagai_Oba_correction_eV": 0.681}, {"method": "HSE06", "charge": 1, "stable_for_fermi_levels_eV": null, "net_spin_μB": 1, "structure": "One Sb lies on a 6-fold site of Ge, with 6 O at 1.93 to 1.96 Å. One Ga lies on a 6-fold site of Ge, with 6 O at 1.89 to 2.02 Å. Those two atoms are 2.90 Å apart. Its largest moments, in μB, are 0.81 on O.", "energy_eV": {"HSE06": -1679.519}, "of_which_Kumagai_Oba_correction_eV": 0.21}, {"method": "HSE06", "charge": 0, "stable_for_fermi_levels_eV": [0.0, 3.74], "net_spin_μB": 0, "structure": "One Sb lies on a 6-fold site of Ge, with 6 O at 1.92 to 1.97 Å. One Ga lies on a 6-fold site of Ge, with 6 O at 1.90 to 1.97 Å. Those two atoms are 2.93 Å apart.", "energy_eV": {"HSE06": -1679.584}, "of_which_Kumagai_Oba_correction_eV": 0, "nearest_atoms": ["Sb 0.00 0.00 1.47", "Ga 0.00 0.00 -1.47", "O 0.88 -0.88 -2.91", "O -0.88 0.88 -2.91", "O -0.90 0.90 0.02", "O 0.90 -0.90 0.02", "O -0.87 0.87 2.99", "O 0.87 -0.87 2.99", "O 1.39 1.39 1.48", "O -1.39 -1.39 1.48", "O 1.39 1.39 -1.39", "O -1.39 -1.39 -1.39"], "next_state_found": {"method": "HSE06", "higher_by_eV": {"HSE06": 0.06}, "net_spin_μB": 0, "structure": "One Sb lies on a 6-fold site of Ge, with 6 O at 1.92 to 1.97 Å. One Ga lies on a 6-fold site of Ge, with 6 O at 1.90 to 1.96 Å. Those two atoms are 3.47 Å apart."}}], "search": {"charges_tried": [-2, -1, 0, 1, 2], "r2SCAN_relaxations_in_the_small_cell": 192, "r2SCAN_relaxations_in_the_main_cell": 9, "HSE06_relaxations": 10}, "host_crystal": {"lattice": "relaxed in r²SCAN", "primitive_cell_Å": ["0.0000 0.0000 2.8698", "4.4105 0.0000 0.0000", "0.0000 4.4105 0.0000"], "atoms_Å": ["Ge 0.0000 0.0000 0.0000", "Ge 2.2052 2.2052 1.4349", "O 1.3496 1.3496 0.0000", "O 3.0609 3.0609 0.0000", "O 0.8556 3.5549 1.4349", "O 3.5549 0.8556 1.4349"], "static_permittivity_in_r2SCAN_xx_yy_zz": [14.1, 14.1, 10.4], "supercells": {"small": {"atoms": 84, "nearest_image_Å": 9.7}, "main": {"atoms": 144, "nearest_image_Å": 12.3, "matrix": [[3, 0, 2], [-3, 2, 0], [-3, 0, 2]], "k_point": [0.23, -0.23, 0.25]}, "large": {"atoms": 360, "nearest_image_Å": 16.4}}}, "run_times": ["search of many r²SCAN relaxations, four at a time, in the small cell, 8 runs (84 atoms): 494 to 1,190 s each on 16 vCPUs (AMD EPYC).", "r²SCAN relaxation, in the main cell, 11 runs: 38 to 154 s each on 8 vCPUs (AMD EPYC).", "HSE06 band edges, in the primitive cell (6 atoms): 9 s on 32 vCPUs (AMD EPYC).", "r²SCAN band edges, in the primitive cell, 2 runs (6 atoms): 5 to 11 s each on 32 vCPUs (AMD EPYC).", "HSE06 relaxation, in the main cell, 11 runs: 5 to 17 s each on one H100.", "r²SCAN relaxation, in the large cell, 2 runs: 5 to 6 s each on one H100.", "PBE0 relaxation, in the main cell, 3 runs: 5 to 10 s each on one H100.", "PBE0 band edges, in the primitive cell (6 atoms): 12 s on 32 vCPUs (AMD EPYC)."]}